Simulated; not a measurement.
{"formula": "Hf3Ga", "space_group": "Pm-3m", "property": "electric field gradients and quadrupole couplings", "method": {"name": "r²SCAN", "program": "dft", "known_error": "In our tests on 74 crystals, 83 quadrupole couplings of various elements lay typically 10% from the measured ones, and within 25% four times in five, though small ones can be far off."}, "notes": ["The gradients are for atoms at rest. Vzz is the tensor's principal value of largest size. A coupling is the size of eQVzz/h, for the isotope's tabulated quadrupole moment Q (Stone, IAEA, INDC(NDS)-0833, 2021).", "Spin–orbit coupling is left out, which can move the gradients at and beside Hf. In our tests it moved some heavy elements' by next to nothing, and Bi's in Bi₂Se₃ by over half."], "structure": {"cell": {"a": 4.293}, "sites": [["Hf", "3c", 0, 0.5, 0.5], ["Ga", "1a", 0, 0, 0]], "relaxed_in": "r²SCAN", "starting_structure": "a calculated one from the Alexandria database"}, "values": {"sites": {"Hf": {"Vzz_1e21_V_per_m2": -11.5, "asymmetry": 0.0, "Vzz_axis": "along ⟨100⟩", "isotope": "177Hf", "quadrupole_coupling_size_MHz": 935, "highest_NQR_line_MHz": 200}, "Ga": {"Vzz_1e21_V_per_m2": 0.0}}}, "ground_state": {"method": "r²SCAN", "program": "dft", "energy_above_hull_meV_per_atom": 92, "magnetic_order": "none"}, "notes_on_the_results": {"notes": ["Among the atoms of Hf, Vzz lies along 3 different directions."]}, "run_times": {"this_property": ["r²SCAN single point with electric field gradients, 2 runs (4 atoms): 9 s (5,324 k-points) and 44 s (13,500 k-points) on 4 vCPUs."]}}